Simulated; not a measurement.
{"formula": "MoTe2", "space_group": "R3m", "property": "point defect", "of": {"defect": "interstitial Mo"}, "method": {"name": "DD-RSH-CAM supercell at one k-point, with the atoms held where r²SCAN+rVV10 left them after a search in PBEsol, and corrected for its size", "program": "VASP 6.6.1, with our DFT code for the band gap and the permittivities, and pydefect 0.10.1 for the correction", "known_error": "This sort of defect wasn't checked systematically, but donors' levels deeper than 0.1 eV were 0.4 eV from measured ones on average, and anion vacancies' 0.2 eV."}, "notes": ["Charges from +4 to 0 were calculated, in a supercell of 48 atoms whose images lie 10.8 Å apart. There, at one mean-value k-point, away from Γ, VASP relaxed 21 defect structures with PBEsol, and then, with r²SCAN+rVV10, the best at each charge that the defect held. A relaxation stops, often at its first step in the second functional, once it is predicted to gain under 4 meV more in the first or 8 meV in the second, and that gain is counted. One that runs out of steps may have up to 50 meV left. The size correction (after Kumagai and Oba) uses a static permittivity of 9 to 20 by axis.", "Each charge's spin was chosen in PBEsol, at a k-point that splits degenerate levels, so a higher one may be the true one. Only its likeliest places were calculated, so a lower one may have been missed. Only the nearest neighbours are listed, so longer bonds may be left out.", "The remaining notes are on the crystal's structure and ground state.", "Without spin–orbit coupling, a narrow gap in r²SCAN+rVV10 of a compound of Sb, Te, Hg or Tl can be too wide as well as too narrow."], "caution": "Some of these results are doubtful; see the notes after them.", "structure": {"cell": {"a": 3.546, "c": 21.336}, "sites": [["Mo", "3a", 0, 0, 0], ["Te", "3a", 0, 0, 0.2494], ["Te", "3a", 0, 0, 0.4174]], "relaxed_in": "r²SCAN+rVV10", "starting_structure": "a calculated one from the Alexandria database"}, "values": {"host_band_gap_eV": 1.18, "stable_charges": [2, 1, 0], "further_charges_may_be_stable": true, "transition_levels": [{"charges": "+2/+1", "above_valence_band_eV": 0.28, "below_conduction_band_eV": 0.9}, {"charges": "+1/0", "above_valence_band_eV": null, "below_conduction_band_eV": null}]}, "ground_state": {"method": "r²SCAN+rVV10", "program": "our DFT code", "energy_above_hull_meV_per_atom": 0, "magnetic_order": "none"}, "notes_on_the_results": {"notes": ["VASP then ran DD-RSH-CAM on five of the defect's structures and on the perfect cell, with the atoms held. Those are the states that were stable in r²SCAN or might become so, and the hybrid hasn't tested any other charge. The valence-band top is the perfect cell's highest level, moved by r²SCAN's step from its k-point to the true top, and the gap of 1.2 eV is DD-RSH-CAM's by our DFT code. These values leave out spin–orbit coupling, which narrows the ground state's gap by 0.02 eV. DD-RSH-CAM's share of exact exchange falls from 100% at short range to 6% at long range, which is the inverse of the crystal's electronic permittivity, and is half way between at 0.4 Å. Where a band edge is made of d levels whose shell isn't full, DD-RSH-CAM's gap can be far too wide: by 1 to 3 eV in the monoxides from MnO to NiO (Liu et al., 2020, J. Phys.: Condens. Matter 32, 015502). In our tests it is 0.7 eV too wide in TiO₂, whose shell is empty, and in LiCoO₂, whose cobalt has no moment, it is 6.5 eV where HSE06 gives 4.2.", "A carrier is widely spread in the hybrid. In so small a cell its exchange with itself and the size correction then make its level too deep, so that isn't settled.", "As the Fermi level rises through the gap, the defect's charge goes from +2 to +1, then 0. (+2/+1) lies 0.28 eV above the valence-band top and 0.90 eV below the conduction-band bottom. (+1/0) isn't settled, and came out 1.01 eV above the valence-band top and 0.17 eV below the conduction-band bottom. No negative state was found to be stable in the gap.", "Counting from the valence-band top, the study from r²SCAN+rVV10's energies, in HSE06's gap of 1.2 eV, has (+2/+1) at 0.36 eV; (+1/0) at 1.18 eV. That puts (+2/+1) 0.88 eV and (+1/0) 0.07 eV below HSE06's conduction-band bottom.", "At a charge of +2, it has 6 Te at 2.64 to 2.82 Å. At a charge of +1, with one unpaired electron and 52% of the atoms' spin on two Mo, it has 6 Te at 2.66 to 2.79 Å. At a charge of 0, it has 6 Te at 2.64 to 2.81 Å and 1 Mo at 3.21 Å.", "At a charge of 0 a carrier has a wide orbital, which in so small a cell gains up to 0.12 eV too much by exchange with itself, so it may be bound that much less.", "Where Mo has a partly filled d or f shell, its levels are less sure, since its structures and spins are r²SCAN's, and a hybrid too can misplace such a shell. No run was made at a negative charge, since the search stops where PBEsol shows no level of the defect's own for more electrons, so such a state isn't ruled out. That near the valence-band top, and at so high a charge, (+2/+1) may not lie in the gap at all, given the error of the correction for the cell's size."]}, "run_times": {"this_property": ["Our DFT code, r²SCAN DFPT permittivity and Born charges with their ground state (3 atoms, 338 k-points, further k-points of its own for the field's response): 20 s on 4 vCPUs (AMD EPYC).", "Our DFT code, RPA@r²SCAN dielectric matrix at one q-point with its ground state (3 atoms, 16 k-points, 695 empty bands, 150 eV screening cutoff): 8 s on 4 vCPUs (AMD EPYC).", "Our DFT code, DD-RSH-CAM single point, 2 runs (3 atoms, 256 k-points): 26 to 37 s each on 16 vCPUs (AMD EPYC).", "Our DFT code, DD-RSH-CAM's screened stand-in single point with band energies (3 atoms, 256 k-points, bands at 4 k-points): 60 s on 16 vCPUs (AMD EPYC).", "Our DFT code, r²SCAN single point, 2 runs (3 atoms): 6 s (196 k-points) and 7 s (578 k-points) on 4 vCPUs (AMD EPYC).", "Our DFT code, r²SCAN single point with band energies, 3 runs (3 atoms): from 7 s (196 k-points, bands at 95 k-points) to 7 s (256 k-points, bands at 4 k-points) on 4 vCPUs (AMD EPYC), summing to 21 s.", "Our DFT code, HSE06 single point with band energies (3 atoms, 256 k-points, bands at 4 k-points): 49 s on 16 vCPUs (AMD EPYC).", "Our DFT code, r²SCAN DFPT Γ-point phonons, permittivity and Born charges with their ground state (3 atoms, 338 k-points, further k-points of its own for the field's response): 42 s on 4 vCPUs (AMD EPYC).", "pydefect, finite-size charge corrections, 24 runs: 2 to 4 s each on 4 vCPUs, summing to 56 s.", "Its runs, timed or not, include those on the perfect crystal, and the semilocal search for the defect's structures."]}}